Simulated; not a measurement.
{"formula": "YPt7Si2", "space_group": "I4/mmm", "property": "plasma frequency and Fermi velocity", "method": {"name": "r²SCAN", "program": "The DFT code and BoltzTraP2 26.3.1", "known_error": "In our tests on 28 metals, its plasma frequencies missed the measured ones by 13% in the median and were mostly too high, most of all in the magnets Fe and FeSn, at 1.7 and 2.6 times the measured."}, "notes": ["BoltzTraP2 interpolated the bands from 302 irreducible k-points. The sums over the Fermi surface are at 300 K, without spin–orbit coupling. The plasma frequency is Drude's, unscreened. All electrons are taken to have one mean free path λ, which isn't calculated. Correlations that make electrons heavier are left out."], "values": {"plasma_frequency_eV": 4.39, "rms_fermi_velocity_1e5_m_per_s": 6.7, "resistivity_times_mean_free_path_1e-16_ohm_m2": 18.4, "lowest_plasma_frequency_eV": 3.81, "highest_plasma_frequency_eV": 4.65, "resistivity_times_mean_free_path_along_best_axis_1e-16_ohm_m2": 16.6, "resistivity_times_mean_free_path_along_worst_axis_1e-16_ohm_m2": 23.4}, "structure": {"cell": {"a": 4.011, "c": 20.089}, "sites": [["Y", "2a", 0, 0, 0], ["Pt", "2b", 0, 0, 0.5], ["Pt", "4d", 0, 0.5, 0.25], ["Pt", "8g", 0, 0.5, 0.1074], ["Si", "4e", 0, 0, 0.3238]], "relaxed_in": "r²SCAN", "starting_structure": "a calculated one from the Alexandria database"}, "ground_state": {"method": "r²SCAN", "program": "dft", "energy_above_hull_meV_per_atom": 0, "magnetic_order": "none"}, "notes_on_the_results": {"notes": ["The plasma frequency is 4.65 eV in the ab plane and 3.81 along c, with a root mean square of 4.39. On their own k-mesh, these sums have 0.27 states per eV and atom at the Fermi level.", "The resistivity times λ is 16.6 × 10⁻¹⁶ Ω m² in the ab plane and 23.4 along c, with a harmonic mean of 18.4."]}, "run_times": {"this_property": ["r²SCAN single point with band energies (10 atoms, 288 k-points, bands at 60 k-points): 16 s on 4 vCPUs (AMD EPYC).", "r²SCAN single point with band energies, 4 runs (10 atoms, 288 k-points): from 10 s (bands at 157 k-points) to 20 s (bands at 320 k-points) on 16 vCPUs (AMD EPYC), summing to 60 s.", "BoltzTraP2, band interpolation and Boltzmann transport, 3 runs (10 atoms, 7 bands): from 15 s (60 irreducible k-points) to 16 s (157 irreducible k-points) on 4 vCPUs (AMD EPYC), summing to 46 s.", "Together these used 20 vCPU-minutes."]}}